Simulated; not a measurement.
{"formula": "CsCo2Se3", "space_group": "Cmcm", "property": "a calculation that gave no result", "of": {"calculation": "magnetocrystalline anisotropy", "settings": {"functional": "r2SCAN", "self-consistent": false}}, "method": {"name": "magnetocrystalline anisotropy, for the crystal as relaxed in r²SCAN+rVV10", "program": "dft"}, "notes": ["The remaining notes are on the crystal's structure and ground state.", "r²SCAN+rVV10 can give a metal moments that are too large, or that the real one lacks, and can choose the wrong order."], "caution": "The crystal's structure or ground state is in some doubt; see the notes after the results.", "structure": {"cell": {"a": 9.906, "b": 11.758, "c": 5.448}, "sites": [["Cs", "4c", 0, 0.1605, 0.25], ["Co", "8e", 0.3604, 0, 0], ["Se", "4c", 0, 0.6169, 0.25], ["Se", "8g", 0.2339, 0.8822, 0.25]], "relaxed_in": "r²SCAN+rVV10", "starting_structure": "a calculated one from the Open Quantum Materials Database"}, "ground_state": {"method": "r²SCAN+rVV10", "program": "dft", "energy_above_hull_meV_per_atom": 37, "magnetic_order": "antiferromagnetic"}, "notes_on_the_results": {"notes": ["The anisotropy is not settled, since the spins' response to spin–orbit coupling comes out unstable. An unstable response may be the method's fault, or the calculated collinear order may be no minimum.", "The remaining notes are on the crystal's structure and ground state.", "The ground state's bands, in r²SCAN+rVV10, touch or overlap only slightly, and that functional can close a real gap."]}, "run_times": {"this_calculation": ["r²SCAN single point with force-theorem magnetic anisotropy, stopped by an error, 3 runs (12 atoms, 128 k-points, spin-polarised): 3.4 to 4.8 min each on 16 vCPUs (Intel Xeon), summing to 13 min."]}}